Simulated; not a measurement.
{"formula": "MgSnO3", "space_group": "R3c", "property": "point defect", "of": {"defect": "interstitial Sn"}, "method": {"name": "r²SCAN supercell at one k-point, searched from several starting structures in PBEsol, relaxed in VASP, given its energies by single points in our DFT code, corrected for its size, and set against HSE06's band edges", "program": "VASP 6.6.1 for the supercells' structures, with our DFT code for their energies, our DFT code for the band edges and the permittivity, and pydefect 0.10.1 for the correction", "known_error": "This sort of defect wasn't checked systematically, but donors' levels deeper than 0.1 eV were 0.4 eV from measured ones on average, and anion vacancies' 0.6 eV; formation energies were 0.5 eV off for Schottky and Frenkel pairs, nearly all in halides, and a like calculation of neutral oxygen vacancies was 0.8 eV off. All those tests but the oxygen vacancies' had VASP's energies for the supercells, and not our DFT code's. The cells weren't relaxed again in our DFT code, which would usually change the energies only slightly."}, "notes": ["Charges from +4 to 0 were calculated, in a supercell of 80 atoms whose images lie 10.5 Å apart. There, at one mean-value k-point, away from Γ, VASP relaxed 18 defect structures with PBEsol, and then, with r²SCAN, the best at each charge that the defect held. A relaxation stops, often at its first step in the second functional, once it is predicted to gain under 4 meV more in the first or 8 meV in the second, and that gain is counted. One that runs out of steps may have up to 50 meV left. The size correction (after Kumagai and Oba) uses a static permittivity of 9.7 to 12.4 by axis.", "The remaining notes are on the crystal's structure and ground state.", "The gap in r²SCAN is typically 20 to 30% too narrow, by our tests."], "caution": "Some of these results are doubtful; see the notes after them.", "values": {"host_band_gap_eV": 4.14, "stable_charges": [4, 3], "further_charges_may_be_stable": true, "transition_levels": [{"charges": "+4/+3", "above_valence_band_eV": null, "below_conduction_band_eV": null}], "formation_energy_with_fermi_level_at_valence_band_top_eV": {"+4": -8.34, "+3": null}, "formation_energy_with_fermi_level_in_mid_gap_eV": -0.06, "growth_for_these_energies": {"favours_the_defect": "most", "chemical_potentials_from_elements_at_0_K_eV": {"Sn": 0.0}, "in_equilibrium_with": ["the phases into which the crystal would decompose, in its place", "elemental Sn"]}, "opposite_growth": {"chemical_potentials_from_elements_at_0_K_eV": {"Sn": -3.41}, "in_equilibrium_with": ["the phases into which the crystal would decompose, in its place", "O₂ gas at 1000 K and 1 bar", "solid Mg₂SnO₄ from Alexandria"], "adds_to_formation_energy_eV": 3.41}, "unpaired_electrons": {"+4": 0, "+3": 1}}, "structure": {"cell": {"a": 5.238, "c": 14.04}, "sites": [["Mg", "6a", 0, 0, 0], ["Sn", "6a", 0, 0, 0.2091], ["O", "18b", 0.0355, 0.3635, 0.2741]], "relaxed_in": "r²SCAN", "starting_structure": "a calculated one from the Alexandria database"}, "ground_state": {"method": "r²SCAN", "program": "our DFT code", "energy_above_hull_meV_per_atom": 6, "magnetic_order": "none"}, "notes_on_the_results": {"notes": ["Aligned by the mean electrostatic potential, HSE06's valence-band top lies 0.81 eV below r²SCAN's, and its conduction-band bottom 0.13 eV above r²SCAN's, whose gap is 3.20 eV with the supercell's settings. These values leave out spin–orbit coupling, which hardly changes the ground state's gap. Unless it is said below, a deep level stays put while those edges move, so its depth changes by that edge's shift.", "The formation energies and levels are from single points in our DFT code with r²SCAN, at the same k-point, on the structures that VASP relaxed: the perfect cell's and the defect's at charges of +4, +3 and +2, and also as the trapped electron distorts it. The elements' energies are our DFT code's too, as the chemical potentials are. The structures, the spins, the orbitals that decide which states count, the band masses and the relaxation that follows a capture are VASP's. So are r²SCAN's own gap and band edges above. Any other structure's energy is VASP's, plus the two codes' difference at the nearest of those charges.", "It isn't known whether the defect can turn negative.", "At a charge of +4, it has 6 O at 2.01 to 2.21 Å, and one Mg atom has moved 3.1 Å away from it. At a charge of +3 the defect has the localised electron. 34% of its orbital is on one Sn, with 29% in all on three O nearby. The Sn's 6 bonds to O, of 2.01 to 2.21 Å, lengthen by between 0.07 and 0.19 Å.", "These energies put the crystal 6 meV per atom above its competing phases of other formulas, which is within the functional's error, so it is taken as level with them, which narrows the chemical potentials' range or fixes them.", "The following capture's numbers are only for information, and aren't settled, since the energy of one of its two charges isn't. At a charge of +3 the defect can capture a hole from the valence-band top, which frees 2.96 eV. The atoms then move, by 2.3 amu^½ Å in mass-weighted distance, and give 1.09 eV to phonons, so the emission peaks at 1.87 eV. Of that relaxation, 0.33 eV is the correction for the cell's size, mostly for the ions' polarisation beyond it. The motion and its forces are only those within the cell. By the forces that set off that motion, the phonons' mean energy is 62 meV, and so the Huang–Rhys factor is 18. That makes the band 0.61 eV wide at half its height in the cold, and 0.67 eV at 300 K. The two states' parabolas cross 0.80 eV up, which is the classical barrier to capture without light. Any error in HSE06's gap passes into these energies.", "These further numbers aren't settled. A state at a charge of +2 isn't counted, since this method can't put a further, loosely held electron on the same footing as the trapped first one. States at a charge of +1 and 0 aren't counted, since some of the charge is in a band. If they are counted, then by r²SCAN's own states, at +4, +3, +2, +1 and 0, without the trapped one, (+3/+2) lies 0.30 eV below the conduction-band bottom, (+2/+1) lies 0.05 eV below the conduction-band bottom and (+1/0) lies 0.66 eV inside the conduction band. A carrier in a wide orbital is counted from its band edge there, and moves with it from r²SCAN to HSE06. The energy of so spread an electron depends on the cell. At its one k-point, the perfect crystal's lowest empty level lies 0.83 eV above the conduction-band bottom.", "At a charge of +3 the electron is loosely trapped. In our tests such ones came out up to 1.1 eV deeper than in HSE06, so that charge's energy and levels aren't settled. Whether a charge more negative than +3 is stable isn't known, since that turns on an energy that this method can't give.", "These numbers aren't settled, and are only for information. With the Fermi level at the valence-band top, the formation energy came out at −5.38 eV at a charge of +3, −1.49 eV or less at +2, 2.50 eV or less at +1 and 6.60 eV or less at 0. A bound isn't a run's energy, but that of the next charge with a weakly bound carrier added. A localised carrier's energy is from an orbital of the distorted cell without it, and moves with its band edge from r²SCAN to HSE06. Counted from the valence-band top, the runs put the level (+4/+3) at 2.96 eV.", "O₂ is taken as no richer than at 1000 K and 1 bar, and all else is at 0 K. With the Fermi level less than 2.09 eV above the valence-band top its energy is below zero, so it would form until it had pushed the Fermi level back.", "The size correction reaches 4.2 eV, so the energy at a charge of +4 is less sure. Only its likeliest places were calculated, so a lower one may have been missed. At a charge of +4 it has pushed one Mg so far that it may have taken that atom's site, and left that atom as the interstitial. The two may then cost less apart. Only the nearest neighbours are listed, so longer bonds may be left out. HSE06 often makes so wide a gap too narrow, by a few tenths of an eV or, in the widest, by over 2 eV, so levels may lie further from one edge or both than is given, and one just inside the true gap may be missed. The edges' error also passes into the formation energies of charged states, and of those with a shallow or localised carrier."]}, "run_times": {"this_property": ["Our DFT code, r²SCAN single point, 6 runs: from 7 s (10 atoms, 108 k-points) to 47 s (80 atoms, 1 k-point) on 4 vCPUs, summing to 2.1 min.", "Our DFT code, HSE06 single point with band energies (10 atoms, 4×4×4 k-mesh, bands at 2 k-points): 19 s on 16 vCPUs (AMD EPYC).", "Our DFT code, r²SCAN single point with band energies, 2 runs (10 atoms, 196 k-points): 7 s (bands at 18 k-points) and 9 s (bands at 4 k-points) on 4 vCPUs.", "Our DFT code, r²SCAN DFPT Γ-point phonons, permittivity and Born charges with their ground state (10 atoms, 108 k-points, further k-points of its own for the field's response): 22 s on 16 vCPUs (AMD EPYC).", "pydefect, finite-size charge corrections, 26 runs: 2 to 3 s each on 4 vCPUs, summing to 56 s.", "Its runs, timed or not, include those on the perfect crystal, and any on an element, but not those behind its hull of competing phases."]}}